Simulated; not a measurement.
{"formula": "InF", "space_group": "P6_3/m", "property": "band gap", "method": {"name": "HSE06, without phonons or spin–orbit coupling, but for the values that name the coupling", "program": "dft", "known_error": "In our tests on 31 oxides and halides of Zn, Cd, Ga, In, Ge, Sn or Sb, HSE06's gap was nearly always narrower than the measured one, by 0.55 eV on average."}, "notes": ["HSE06's band edges were sought on its k-mesh, at points where the ground state's bands lie at or near their edges, and where its own levels pointed to a narrower gap. So a place that symmetry doesn't fix is usually taken from those bands, and is only rough.", "Coordinates of k are in the reciprocal axes of the conventional cell."], "caution": "The crystal's structure or ground state is in some doubt; see the notes after the results.", "structure": {"cell": {"a": 9.364, "c": 3.419}, "sites": [["In", "6h", 0.0929, 0.3831, 0.25], ["F", "6h", 0.5569, 0.1262, 0.25]], "relaxed_in": "r²SCAN+rVV10", "starting_structure": "a calculated one from the Alexandria database"}, "values": {"band_gap_eV": 1.38, "gap_type": "indirect", "valence_top_at": "near k = (0, 0, 0.35)", "conduction_bottom_at": "near k = (0.5, 0, 0.45)", "least_direct_gap_eV": 1.99, "least_direct_gap_at": "near k = (0.5, 0, 0.44)", "band_gap_with_spin_orbit_eV": 1.36}, "ground_state": {"method": "r²SCAN+rVV10", "program": "dft", "energy_above_hull_meV_per_atom": 125, "band_gap_eV": 1.16, "magnetic_order": "none"}, "notes_on_the_results": {"notes": ["The gap with spin–orbit coupling is HSE06's, less the 0.02 eV that the coupling takes from the gap in r²SCAN on this structure.", "The remaining notes are on the crystal's structure and ground state.", "Another structure of this formula, one built by analogy with a form of TlF, in space group Pbcm, lies 89 meV per atom below the crystal."]}, "run_times": {"this_property": ["HSE06 single point with band energies (12 atoms, 72 k-points, bands at 5 k-points): 42 s on 16 vCPUs (Intel Xeon).", "r²SCAN single point, 2 runs (12 atoms): 8 s (63 k-points) and 17 s (176 k-points) on 4 vCPUs (Intel Xeon).", "r²SCAN single point with band energies, 4 runs (12 atoms, 63 k-points): from 16 s (bands at 21 k-points) to 28 s (bands at 43 k-points) on 4 vCPUs (Intel Xeon), summing to 92 s.", "r²SCAN+SOC single point with band energies (12 atoms, 63 k-points, with a search for the band edges over many further k-points): 9 s on 16 vCPUs (Intel Xeon).", "Together these used 21 vCPU-minutes.", "Of these, the runs added for a study of the band edges with spin–orbit coupling (methods run: r²SCAN, r²SCAN+SOC) used 10 vCPU-minutes.", "A calculation may also rest on runs that weren't added for it."]}}